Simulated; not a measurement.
{"formula": "CaMg4Au2", "space_group": "P4_2/mnm", "property": "plasma frequency and Fermi velocity", "method": {"name": "r²SCAN", "program": "The DFT code and BoltzTraP2 26.3.1", "known_error": "In our tests on 28 metals, its plasma frequencies missed the measured ones by 13% in the median and were mostly too high, most of all in the magnets Fe and FeSn, at 1.7 and 2.6 times the measured."}, "notes": ["BoltzTraP2 interpolated the bands from 462 irreducible k-points. The sums over the Fermi surface are at 300 K, without spin–orbit coupling. The plasma frequency is Drude's, unscreened. All electrons are taken to have one mean free path λ, which isn't calculated. Correlations that make electrons heavier are left out."], "values": {"plasma_frequency_eV": 5.0, "rms_fermi_velocity_1e5_m_per_s": 7.76, "resistivity_times_mean_free_path_1e-16_ohm_m2": 15.9, "lowest_plasma_frequency_eV": 4.5, "highest_plasma_frequency_eV": 5.87, "resistivity_times_mean_free_path_along_best_axis_1e-16_ohm_m2": 12.0, "resistivity_times_mean_free_path_along_worst_axis_1e-16_ohm_m2": 19.1}, "structure": {"cell": {"a": 8.31, "c": 4.445}, "sites": [["Ca", "2a", 0, 0, 0], ["Mg", "8i", 0.1627, 0.5882, 0], ["Au", "4f", 0.2777, 0.2777, 0]], "relaxed_in": "r²SCAN", "starting_structure": "a calculated one from the Alexandria database"}, "ground_state": {"method": "r²SCAN", "program": "dft", "energy_above_hull_meV_per_atom": 19, "magnetic_order": "none"}, "notes_on_the_results": {"notes": ["The plasma frequency is 4.50 eV in the ab plane and 5.87 along c, with a root mean square of 5.00. On their own k-mesh, these sums have 0.35 states per eV and atom at the Fermi level.", "The resistivity times λ is 19.1 × 10⁻¹⁶ Ω m² in the ab plane and 12.0 along c, with a harmonic mean of 15.9."]}, "run_times": {"this_property": ["r²SCAN single point with band energies, 5 runs (14 atoms, 160 k-points): from 19 s (bands at 36 k-points) to 5.4 min (bands at 462 k-points) on 4 vCPUs, summing to 8.0 min.", "r²SCAN single point with band energies, 2 runs (14 atoms, 160 k-points, bands at 320 k-points): 14 to 20 s each on 16 vCPUs (AMD EPYC).", "BoltzTraP2, band interpolation and Boltzmann transport, 4 runs (14 atoms, 8 bands): from 6 s (36 irreducible k-points) to 13 s (190 irreducible k-points) on 4 vCPUs (Intel Xeon), summing to 37 s.", "Together these used 43 vCPU-minutes."]}}